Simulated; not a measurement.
{"formula": "ErCu4Cd", "space_group": "F-43m", "property": "optical response and colour of a metal", "method": {"name": "r²SCAN", "program": "our DFT code", "known_error": "In our tests on 21 metals, its reflectance near 633 nm missed the measured one by 4 percentage points in the median, but by 19 to 28 in copper, TiN and AuAl₂, and in an earlier test by 38 in VN."}, "notes": ["The spectrum is that of independent particles, without local fields or spin–orbit coupling. The free electrons' damping isn't calculated, but taken as 0.1 eV. The transitions between bands are smeared by 0.1 eV, and their lifetimes, which would smooth peaks and dips, are left out.", "A reflectance is a flat surface's at normal incidence, and the colour is that of its mirror reflection in daylight. They and ε are means over polarisations. The film is free-standing and has that mean ε, and the sunlight is AM1.5G. The sphere is far smaller than the wavelength, and a value for a range is a mean over photon energy.", "r²SCAN puts the filled d bands of Cu too high, so any transitions from them begin too low, in a true metal by some tenths of an eV. The 4f electrons of Er are held in the core, so every transition from or to them is missing.", "The lowest plasmon is taken as the first energy at which ε₁ rises through zero with an ε₂ under 2, or under 5 if that zero is sharp. The strongest peak of energy loss can lie far higher. Over 8 eV ε₁ often grazes zero, so the plasmon can be many eV wide, and another zero could have counted. Its energy hasn't been tested against measurement.", "The remaining notes are on the crystal's structure and ground state.", "Er is calculated as trivalent, with its 4f electrons held in the core, so their moment and levels are left out. Its PAW file is pslibrary's, regenerated with an added f projector that was set by agreement with VASP."], "structure": {"cell": {"a": 7.107}, "sites": [["Er", "4a", 0, 0, 0], ["Cu", "16e", 0.6243, 0.6243, 0.6243], ["Cd", "4c", 0.25, 0.25, 0.25]], "relaxed_in": "r²SCAN", "starting_structure": "a measured one from the Crystallography Open Database"}, "values": {"unscreened_plasma_energy_of_free_electrons_eV": 4.8, "lowest_plasmon_eV": 10.01, "interband_onset_eV": null, "reflectance_percent": {"450 nm": 54, "550 nm": 66, "633 nm": 68, "650 nm": 67}, "permittivity_at_633_nm": {"ε1": -13, "ε2": 30}, "interband_ε2": {"0.5 eV": 49, "0.75 eV": 39, "1 eV": 21, "1.25 eV": 29, "1.5 eV": 26, "2 eV": 27, "3 eV": 11, "5 eV": 5.8}, "plasmonic_quality_−ε1/ε2_at_633_nm": 0.42, "colour_CIELAB": {"L*": 85, "a*": 0, "b*": 11, "C*": 11}, "sunlight_absorbed_by_an_opaque_piece_percent": 38, "daylight_through_a_10_nm_film_percent": 23, "absorption_of_a_small_sphere_in_water_um2_per_um3": {"400 to 700 nm": 18, "700 to 1350 nm": 4.8}, "mean_interband_ε2_from_800_to_2500_nm": 31}, "ground_state": {"method": "r²SCAN", "program": "our DFT code", "energy_above_hull_meV_per_atom": 0, "magnetic_order_without_4f_moments": "none"}, "notes_on_the_results": {"notes": ["The mean ε₁ first rises through zero at 1.04 eV, but with an ε₂ of 25 that is too damped to count as a plasmon. The lowest zero that is sharp, or has little loss, is the plasmon at 10.01 eV.", "Up to 8 eV, the mean ε₂ of the transitions between bands has local peaks of 50 at 0.5 eV, 37 at 1.8 eV and 13 at 3.9 eV. It is already over 1 at 0.3 eV, the lowest energy that is looked at, so no onset is given. A clear window, in which it stays under 1 just above the plasmon, is looked for only where the plasmon lies under 5 eV.", "Between 0.5 and 5 eV, a small sphere of it in water absorbs with its most prominent peak at 3.55 eV, where its cross-section for each volume is 39 μm² per μm³ and ε is −0.99 + 9.1i. By 5 eV that cross-section has risen further, to 84. The sphere's plasmon needs ε₁ near −3.5 and a small ε₂."]}, "run_times": {"this_property": ["Our DFT code, r²SCAN single point with independent-particle optics (6 atoms, 9×9×9 k-mesh, 33 empty bands): 3.9 min on 4 vCPUs (AMD EPYC)."]}}